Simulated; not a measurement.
{"formula": "ZrMnPd6", "space_group": "P4/mmm", "property": "relaxed structure and formation energy", "method": {"name": "r²SCAN", "program": "dft", "known_error": "On magnetic metals in our tests, it missed measured formation enthalpies by 0.08 eV per atom and volumes by 2% on average. Its competing phases and elements may have used one too. Put on one zero, their energies agreed within 0.13 meV per atom in nine of ten, but about one magnetic run in fifty ended in another state."}, "notes": ["A learned potential took the relaxation's first steps, and DFT finished it. No distortion of lower symmetry was looked for, except any that an order of spins or orbitals brings, so the crystal may be unstable against one.", "The hull is built from a list of measured and predicted phases of these elements, in the same method. Most of those were relaxed by a learned potential and then loosely by DFT, which in a few left the potential's cell as it was.", "In our tests the cohesive energies of 22 transition metals missed by 0.4 eV per atom on average, and a compound carries its elements' errors in proportion.", "The states at the Fermi level are averaged over about 0.1 eV.", "A label such as Pd1 counts that element's sites, in the structure's order.", "Our list of phases has no other structure of this formula, so none was compared.", "r²SCAN can give a metal moments that are too large, or that the real one lacks, and can choose the wrong order."], "caution": "Some of these results are doubtful; see the notes after them.", "values": {"formation_energy_eV_per_atom": -0.619, "energy_above_hull_meV_per_atom": 1, "cohesive_energy_eV_per_atom": 4.81, "band_gap_eV": 0.0, "states_at_fermi_level_per_eV_per_atom": 0.61, "unenhanced_sommerfeld_coefficient_mJ_per_K2_per_mol_of_atoms": 1.43, "density_g_per_cm3": 10.53, "volume_Å3_per_atom": 15.47, "magnetic_order": "antiferromagnetic", "kind_of_order_is_decided_in_this_method": false, "net_moment_μB_per_formula_unit": 0.0, "dimensions_of_bonding": 3, "is_polar": false, "nearest_neighbours_Å": {"Mn–Pd": 2.78, "Pd–Pd": 2.78, "Zr–Pd": 2.8}, "neighbours": {"Zr": "12 Pd (4 at 2.80 and 8 at 2.81 Å) [cuboctahedron]", "Mn": "12 Pd (8 at 2.78 and 4 at 2.80 Å) [cuboctahedron]", "Pd1": "4 Zr at 2.80 Å and 8 Pd at 2.81 Å [cuboctahedron]", "Pd2": "8 Pd at 2.78 Å and 4 Mn at 2.80 Å [cuboctahedron]", "Pd3": "2 Mn at 2.78 Å, 8 Pd (2 at 2.78, 4 at 2.80 and 2 at 2.81 Å) and 2 Zr at 2.81 Å [cuboctahedron]"}, "shortest_distances_of_other_pairs_Å": {"Zr–Mn": 3.95, "Zr–Zr": 3.96, "Mn–Mn": 3.96}, "lowest_mixture_of_other_formulas": [{"formula": "Zr2MnPd9", "space_group": "P4/mmm", "share_of_atoms": 0.5, "formation_energy_eV_per_atom": -0.705, "structure_is_from": "Alexandria"}, {"formula": "MnPd2", "space_group": "Pnma", "share_of_atoms": 0.25, "formation_energy_eV_per_atom": -0.454, "structure_is_from": "the Materials Project"}, {"formula": "ZrPd5", "space_group": "Cmmm", "share_of_atoms": 0.25, "formation_energy_eV_per_atom": -0.617, "structure_is_by_analogy": true}], "energy_above_that_mixture_meV_per_atom": 1}, "structure": {"cell": {"a": 3.959, "c": 7.894}, "sites": [["Zr", "1a", 0, 0, 0], ["Mn", "1b", 0, 0, 0.5], ["Pd", "1c", 0.5, 0.5, 0], ["Pd", "1d", 0.5, 0.5, 0.5], ["Pd", "4i", 0, 0.5, 0.2525]], "relaxed_in": "r²SCAN", "before_relaxation": {"source": "a calculated one from the Alexandria database", "space_group": "P4/mmm", "cell": {"a": 3.983, "c": 7.959}, "sites": [["Zr", "1a", 0, 0, 0], ["Mn", "1b", 0, 0, 0.5], ["Pd", "1c", 0.5, 0.5, 0], ["Pd", "1d", 0.5, 0.5, 0.5], ["Pd", "4i", 0, 0.5, 0.2539]]}}, "notes_on_the_results": {"notes": ["The formation energy is relative to ω-Zr (lower in r²SCAN than its usual form), antiferromagnetic δ-Mn (lower in r²SCAN than its usual form) and fcc Pd (ferromagnetic in r²SCAN, unlike the real metal; the moments lower it by about 10 meV per atom).", "The relaxed crystal is itself among the listed phases, one from Alexandria.", "The magnetic order is undecided, since the lowest states are too close to rank with confidence."]}, "run_times": {"relaxation_and_ground_state": ["The learned potential PET-OMat, first guess at the structure, which DFT may not use (8 atoms): 12 s on 4 vCPUs (AMD EPYC).", "r²SCAN single point, 8 runs (spin-polarised): from 10 s (8 atoms, 64 k-points) to 49 s (8 atoms, 784 k-points) on 4 vCPUs (AMD EPYC), summing to 3.1 min.", "r²SCAN single point, 7 runs (spin-polarised): from 10 s (16 atoms, 200 k-points, light settings) to 55 s (32 atoms, 96 k-points, light settings) on 16 vCPUs (AMD EPYC), summing to 2.7 min.", "r²SCAN relaxation, 3 runs (spin-polarised, 4 steps): from 13 s (8 atoms, 294 k-points) to 34 s (16 atoms, 392 k-points) on 16 vCPUs (AMD EPYC), summing to 63 s.", "r²SCAN single point with band energies (16 atoms, 392 k-points, bands at 111 k-points, spin-polarised): 42 s on 16 vCPUs (AMD EPYC).", "Together these used 84 vCPU-minutes."]}}